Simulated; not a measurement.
{"formula": "Ir2Cu2Zn5", "space_group": "P-1", "property": "electric field gradients and quadrupole couplings", "method": {"name": "r²SCAN", "program": "dft", "known_error": "These runs use's own PAW data, which differ from the ground state's."}, "notes": ["The gradients are for atoms at rest. Vzz is the tensor's principal value of largest size. A coupling is the size of eQVzz/h, for the isotope's tabulated quadrupole moment Q (Stone, IAEA, INDC(NDS)-0833, 2021). A site's number counts its element's sites in the structure's order.", "Spin–orbit coupling is left out, which can move the gradients at and beside Ir. In our tests it moved some heavy elements' by next to nothing, and Bi's in Bi₂Se₃ by over half."], "caution": "Some of these results are doubtful; see the notes after them.", "structure": {"cell": {"a": 4.531, "b": 4.586, "c": 6.805, "alpha": 74.34, "beta": 81.45, "gamma": 60.81}, "sites": [["Ir", "2i", 0.3014, 0.5699, 0.3268], ["Cu", "2i", 0.3348, 0.3335, 1.0002], ["Zn", "1a", 0, 0, 0], ["Zn", "2i", 0.0276, 0.762, 0.672], ["Zn", "2i", 0.362, 0.1046, 0.6705]], "relaxed_in": "r²SCAN", "starting_structure": "a calculated one from the Alexandria database"}, "values": {"sites": {"Ir": {"Vzz_1e21_V_per_m2": -7.43, "asymmetry": 0.95, "Vzz_axis": "at 26° to its shortest bond (to Zn)", "isotope": "191Ir", "quadrupole_coupling_size_MHz": 147, "highest_NQR_line_MHz": 83.6}, "Cu": {"Vzz_1e21_V_per_m2": -4.43, "asymmetry": 0.42, "isotope": "63Cu", "quadrupole_coupling_size_MHz": 23.6, "highest_NQR_line_MHz": 12.1}, "Zn1": {"Vzz_1e21_V_per_m2": -9.65, "asymmetry": 0.14, "isotope": "67Zn", "quadrupole_coupling_size_MHz": 28.5, "highest_NQR_line_MHz": 8.51}, "Zn2": {"Vzz_1e21_V_per_m2": 4.13, "asymmetry": 0.29, "isotope": "67Zn", "quadrupole_coupling_size_MHz": 12.2, "highest_NQR_line_MHz": 3.6}, "Zn3": {"Vzz_1e21_V_per_m2": 3.86, "asymmetry": 0.38, "isotope": "67Zn", "quadrupole_coupling_size_MHz": 11.4, "highest_NQR_line_MHz": 3.33}}}, "ground_state": {"method": "r²SCAN", "program": "dft", "energy_above_hull_meV_per_atom": 51, "magnetic_order": "none"}, "notes_on_the_results": {"notes": ["By Löwdin's projections in the DFT code, Ir's d orbitals hold 8.59 electrons, and dxy + dx²−y² − (dxz + dyz)/2 − dz² is +0.07, with z along the axis of Vzz. These counts move charge from anions to cations, so they compare only between sites with like neighbours, and to about 0.03 electron. A positive imbalance makes Vzz more positive, but uneven p orbitals, which aren't counted, often outweigh it.", "The gradient at Ir is less sure than the known error says.", "At Cu, Zn1, Zn2 and Zn3, a coarser mesh of k-points may change the gradient by up to a quarter, or by 0.04 × 10²¹ V/m² where it is small.", "Where the asymmetry is near 1, Vzz's sign and axis say little."]}, "run_times": {"this_property": ["r²SCAN single point with electric field gradients (9 atoms, 3,564 k-points): 47 s on 16 vCPUs (Intel Xeon).", "r²SCAN single point with electric field gradients on a coarser k-mesh as a check (9 atoms, 1,764 k-points): 70 s on 16 vCPUs (Intel Xeon).", "r²SCAN single point (9 atoms, 847 k-points): 38 s on 16 vCPUs (AMD EPYC).", "Together these used 41 vCPU-minutes."]}}